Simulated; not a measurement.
{"formula": "Mg2Si2As3P", "space_group": "C2", "property": "Seebeck coefficient against doping and temperature", "of": {"carriers": "electrons"}, "method": {"name": "Boltzmann equation at a constant relaxation time, on r²SCAN's bands with spin–orbit coupling", "program": "The DFT code and BoltzTraP2 26.3.1"}, "notes": ["BoltzTraP2 interpolated the bands from 382 k-points that symmetry leaves distinct, and misses further points near the edges by about 2 meV.", "Each mass is that of one parabolic band with as many electrons and the same conductivity or Seebeck coefficient.", "The values without an axis are for grains of all orientations side by side. In so low a symmetry the axes are the conductivity's principal ones, which are found anew at each doping and temperature.", "While one sign of carrier conducts, the coefficient depends on how the relaxation time changes with energy, and not on its length. The second set of values has scattering in proportion to the density of states, which in doped crystals missed measurements by more, nearly always falling short, and sometimes had the wrong sign.", "Doping only moves the Fermi level in the static crystal's bands, which is crude at 10²¹ per cm³. Phonon drag and polarons are left out, and whether the crystal can be so doped or so heated isn't calculated.", "The remaining notes are on the crystal's structure and ground state.", "The gap in r²SCAN is typically 20 to 30% too narrow, by our tests."], "caution": "Some of these results are doubtful; see the notes after them.", "structure": {"cell": {"a": 12.021, "b": 5.885, "c": 5.848, "beta": 118.53}, "sites": [["Mg", "4c", 0.1212, 0, 0.8647], ["Si", "4c", 0.123, 0.4879, 0.3784], ["As", "2a", 0, 0.7034, 0], ["As", "4c", 0.2501, 0.7409, 0.7149], ["P", "2b", 0, 0.2853, 0.5]], "relaxed_in": "r²SCAN", "starting_structure": "a calculated one from the Open Quantum Materials Database"}, "values": {"net_doping_per_cm3": [1e+18, 1e+19, 1e+20, 1e+21], "seebeck_coefficient_microvolt_per_K": {"300 K": [-360, -174, -61, null], "600 K": [-462, -270, -128, null], "900 K": [-543, -349, -187, -89]}, "seebeck_coefficient_with_scattering_by_density_of_states_microvolt_per_K": {"300 K": [-309, -132, -15, null], "600 K": [-396, -205, -46, null], "900 K": [-450, -255, -83, -14]}, "seebeck_coefficient_by_axis_microvolt_per_K": {"best conducting": {"300 K": [-359, -173, -58, null], "600 K": [-458, -266, -124, null], "900 K": [-538, -343, -202, -91]}, "second": {"300 K": [-359, -174, -61, null], "600 K": [-460, -268, -120, null], "900 K": [-534, -340, -180, -87]}, "third": {"300 K": [-362, -177, -65, null], "600 K": [-469, -278, -138, null], "900 K": [-557, -363, -177, -90]}}, "conductivity_over_relaxation_time_1e18_per_ohm_m_s": {"300 K": [0.078, 0.77, 7.1, null], "600 K": [0.075, 0.74, 7.0, null], "900 K": [0.071, 0.7, 6.7, 52]}, "conductivity_over_relaxation_time_by_axis_1e18_per_ohm_m_s": {"best conducting": {"300 K": [0.082, 0.81, 7.2, null], "600 K": [0.077, 0.77, 7.1, null], "900 K": [0.072, 0.71, 6.9, 63]}, "second": {"300 K": [0.081, 0.8, 7.2, null], "600 K": [0.077, 0.76, 7.0, null], "900 K": [0.071, 0.7, 6.6, 47]}, "third": {"300 K": [0.07, 0.7, 6.9, null], "600 K": [0.07, 0.69, 6.9, null], "900 K": [0.069, 0.69, 6.5, 45]}}, "undoped_seebeck_coefficient_microvolt_per_K": {"900 K": -352}, "undoped_seebeck_coefficient_with_scattering_by_density_of_states_microvolt_per_K": {"900 K": -712}, "undoped_seebeck_coefficient_by_axis_microvolt_per_K": {"best conducting": {"900 K": -288}, "second": {"900 K": -375}, "third": {"900 K": -395}}, "undoped_conductivity_over_relaxation_time_1e18_per_ohm_m_s": {"900 K": 0.00044}, "undoped_conductivity_over_relaxation_time_by_axis_1e18_per_ohm_m_s": {"best conducting": {"900 K": 0.00046}, "second": {"900 K": 0.00044}, "third": {"900 K": 0.00043}}, "undoped_carriers_of_each_sign_per_cm3": {"900 K": 4400000000000000.0}, "fermi_level_above_the_conduction_band_bottom_eV": {"300 K": [-0.04, 0.03, 0.2, null], "600 K": [-0.14, -0.01, 0.18, null], "900 K": [-0.27, -0.09, 0.14, 0.49]}, "conductivity_mass_in_electron_masses": {"300 K": [0.36, 0.37, 0.4, null], "600 K": [0.38, 0.38, 0.4, null], "900 K": [0.4, 0.4, 0.42, 0.55]}, "seebeck_mass_in_electron_masses": {"300 K": [0.35, 0.36, 0.45, null], "600 K": [0.39, 0.4, 0.53, null], "900 K": [0.49, 0.5, 0.61, 1.1]}, "highest_power_factor_over_relaxation_time_1e10_W_per_m_K2_s": {"300 K": 5.6, "600 K": 20, "900 K": 41}, "doping_at_that_power_factor_per_cm3": {"300 K": 5e+20, "600 K": 9e+20, "900 K": 1e+21}, "seebeck_coefficient_at_that_power_factor_microvolt_per_K": {"300 K": -44, "600 K": -63, "900 K": -89}, "with_a_coefficient_of_at_least_100_microvolt_per_K": {"highest_power_factor_over_relaxation_time_1e10_W_per_m_K2_s": {"300 K": 2.5, "600 K": 17, "900 K": 41}, "doping_at_that_power_factor_per_cm3": {"300 K": 2e+19, "600 K": 3e+20, "900 K": 7e+20}, "seebeck_coefficient_at_that_power_factor_microvolt_per_K": {"300 K": -128, "600 K": -100, "900 K": -101}}, "gap_of_these_bands_eV": 1.5}, "ground_state": {"method": "r²SCAN", "program": "dft", "energy_above_hull_meV_per_atom": 2, "magnetic_order": "none"}, "notes_on_the_results": {"notes": ["The bands have a gap of 1.50 eV, against a gap of 1.53 eV without spin–orbit coupling.", "Within 0.3 eV of their bottom, the conduction bands have minima at Γ (one valley) and at a point near k = (0.83, 0, 0.17) (2 valleys, 0.23 eV higher). Here k is in the reciprocal axes of the conventional cell. Valleys with a barrier of under 15 meV between them count as one.", "The undoped values hang on the gap, and the coefficient above all on the assumption that electrons and holes have the same relaxation time. At 900 K they hold only for a perfect crystal, since a real one's defects can outnumber so few carriers. At 300 and 600 K the gap is too wide for the sums to give them.", "A null Seebeck coefficient at one doping is where the Fermi level would lie over 0.5 eV beyond the gap, which wasn't calculated.", "The highest power factor is sought among the dopings of 10¹⁷ to 10²¹ per cm³ that give the coefficient the carriers' own sign, and leave the Fermi level within 0.5 eV of the gap. At 600 and 900 K it is still rising at one of those limits. At 300, 600 and 900 K its coefficient is under 100 μV/K in size, so the carriers' own conduction of heat would leave a poor thermoelectric."], "on_the_method": {"known_error": "In our only tests with gaps over 1 eV in r²SCAN, on three oxides and TiCoSb, whose gaps reach 2.2 eV, it fell short of all 14 measured coefficients, typically by a third."}}, "run_times": {"this_property": ["r²SCAN+SOC single point with band energies, 4 runs (8 atoms, 60 k-points): from 10 s (bands at 5 k-points) to 44 s (bands at 172 k-points) on 16 vCPUs (AMD EPYC), summing to 1.9 min.", "BoltzTraP2, band interpolation and Boltzmann transport (8 atoms, 16 bands, 382 irreducible k-points): 32 s on 4 vCPUs (Intel Xeon).", "BoltzTraP2, band interpolation and search for valleys (8 atoms, 16 bands, 382 irreducible k-points): 21 s on 4 vCPUs (Intel Xeon).", "Together these used 34 vCPU-minutes."]}}